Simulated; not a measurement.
{"formula": "Al(SH)Se", "space_group": "Cm", "property": "orbital make-up of the electronic states", "method": {"name": "r²SCAN+rVV10, with Löwdin's projections of the states", "program": "our DFT code", "known_error": "In our tests on 61 crystals, our DFT code and VASP agreed within 0.05 eV on a centre and 1 point on a share nine times in ten, but another choice of orbitals often changes a share by 10 to 60% of itself, and typically moves a centre by 0.1 eV, or by 0.3 for an early metal's d and 0.7 for a metal's p."}, "notes": ["Our DFT code projects the states on free atoms' orbitals, made orthogonal by Löwdin's method, and our own script averages over energy, so counts and shares are approximate.", "A shell's centre is the mean energy of the middle 80% of its filled states, over all its element's atoms, and its marks are the means around their 10% and 90% points. Its count includes its share of the bonds, so a formally empty shell has one too.", "Energies are from the valence-band top, and states are counted down to −12 eV, or −17 for Al 3p, Se 4p and S 3p. A shell may have gaps between its marks, so its centre is a mean and needn't be a level. Weight in a distant band can pull a mark far out, and the centre too.", "The shares of the highest filled and the lowest empty state are means over any states that are degenerate with them. Those within 0.3 eV can differ, since a flatter band nearby can outweigh that state.", "These states are calculated without spin–orbit coupling, which would split Se 4p.", "The remaining notes are on the crystal's structure and ground state.", "The gap in r²SCAN+rVV10 is typically 20 to 30% too narrow, by our tests."], "caution": "Some of these results are doubtful; see the notes after them.", "structure": {"cell": {"a": 6.553, "b": 3.809, "c": 6.486, "beta": 92.42}, "sites": [["Al", "2a", 0, 0, 0], ["H", "2a", 0.188, 0, 0.3685], ["Se", "2a", 0.6607, 0, 0.8341], ["S", "2a", 0.9827, 0, 0.3363]], "relaxed_in": "r²SCAN+rVV10", "starting_structure": "a calculated one from the Alexandria database"}, "values": {"filled_shells": {"Al 3p": {"electrons_per_atom": 1.6, "centre_eV": null, "lower_mark_eV": null, "upper_mark_eV": -2.2}, "H 1s": {"electrons_per_atom": 0.5, "centre_eV": -5.08, "lower_mark_eV": -6.0, "upper_mark_eV": -3.4}, "Se 4p": {"electrons_per_atom": 4.6, "centre_eV": -3.13, "lower_mark_eV": -5.7, "upper_mark_eV": -1.6}, "S 3p": {"electrons_per_atom": 4.6, "centre_eV": -2.66, "lower_mark_eV": -5.5, "upper_mark_eV": -0.6}}, "shares_within_0.3_eV_of_the_valence_band_top_percent": {"S 3p": 92, "Se 4p": 4, "Al 3p": 3, "the rest": 1}, "shares_within_0.3_eV_of_the_conduction_band_bottom_percent": {"Al 3p": 42, "Se 4p": 11, "S 3p": 2, "H 1s": 1, "the rest": 44}, "shares_of_the_highest_filled_state_percent": {"S 3p": 93, "Se 4p": 3, "Al 3p": 3, "the rest": 1}, "shares_of_the_lowest_empty_state_percent": {"Al 3p": 43, "Se 4p": 11, "S 3p": 2, "H 1s": 1, "the rest": 43}}, "ground_state": {"method": "r²SCAN+rVV10", "program": "our DFT code", "energy_above_hull_meV_per_atom": 31, "magnetic_order": "none"}, "notes_on_the_results": {"notes": ["Part of Al 3p lies far down, among the s bands, which pull its lower mark down to −13.4 eV, and can pull its centre too, which comes out at −6.19 eV, so neither is given as a value.", "The rest of the states lies in shells that aren't named, such as most elements' outer s, or in no orbital, as between the atoms. At the conduction-band bottom it is so large that the named shells are a poor description."]}, "run_times": {"this_property": ["Our DFT code, r²SCAN+rVV10 single point with density of states (4 atoms, 256 k-points, 2,601-point k-mesh for the density of states): 7 s on 16 vCPUs (AMD EPYC)."]}}